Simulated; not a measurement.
{"material": "amorphous Ga₁O₁.₂₉N₀.₁₄ on GaN", "family": "amorphous insulators on GaN and silicon carbide", "design": {"channel": "GaN", "host": "Ga", "guest": null, "share": 0.1, "nitrogen": 0.1}, "what": "one periodic stack of amorphous Ga₁O₁.₂₉N₀.₁₄ and GaN(0001), with two interfaces", "formula": "Ga175H18N129O78", "method": "Quenched from the melt with the learned potential PET-MAD, and partly relaxed in r²SCAN with the channel's inner planes held. The barriers use this stack's line-up, HSE06 edges for the channel, and dielectric-dependent PBE0 edges for the vibrating glass. The channel is two mirrored halves, whose backs are capped with hydrogen and face each other across a gap.", "check_against_measurements": {"summary": "Barriers for holes were compared with 18 photoemission values from three groups, mostly of simple oxides on GaN. A change of insulator within one group's values was 0.63 eV off, against 1.03 eV for predicting no change, but among the metal oxides alone it was hardly better than predicting no change. Barriers for electrons failed the same check (1.6 eV off, no better than no change), and oxynitrides, the interface's own dipole and the other properties are unchecked.", "properties": {"barrier for holes": {"bar": "missed, with an error in a change of 0.63 eV, where 0.5 was allowed and predicting no change gives 1.03", "least_change_taken_as_resolved": "0.65 eV"}}, "failed": {"barrier for electrons": "an error in a change of 1.63 eV, against a bar of 0.50 and 1.60 for predicting no change"}}, "known_limit": "Against 12 measured cases on GaN and SiC, ten of this method's conduction edges were within about 0.8 eV, as often high as low. MgO's was about 3 eV too low, and that of an oxide of Al and Ti 1.5 eV too high. So a change in the barrier for electrons between insulators was no better than predicting none.", "caveats": ["By our own rule, a cell is partly crystallised if its cations' strongest Bragg peak is over half a perfect crystal's. Glassy ones have 0.15 to 0.4 of it, and some lie between.", "The hybrid's gaps of these glasses can miss those of real films by about 2 eV either way. Silica's is 9.9 eV against a measured 8.9 (Afanas'ev and Stesmans, 2000), and MgO's barriers on GaN are 2.3 eV for holes and 0.1 for electrons, against a measured 1.2 and 2.8 (Supardan and colleagues, 2019)."], "against_photoemission": "This very pair wasn't compared. In the check's Ga₂O₃ on GaN, the insulator's conduction edge over the channel's valence edge is 0.38 eV below one group's measured value, and the barrier for holes is within 0.1 eV of one group's measured value. Nitrogen moves the valence edge, and this design may miss by another amount.", "quench_ps": 14.1, "partly_crystallised": false, "strongest_bragg_peak_of_the_cations": 0.331, "barriers_ev": {"electrons": 0.534, "holes": 0.605}, "r2scan_gap_at_one_k_point_ev": 1.586, "largest_force_left_ev_angstrom": 0.113, "structure_from_learned_potential": {"lattice_angstrom": [[9.567, 5.524, 0.0], [-9.567, 5.524, 0.0], [0.0, 0.0, 48.376]], "sites_fractional": [["Ga", 0.0045, 0.5068, 0.5801], ["Ga", 0.1739, 0.8414, 0.5793], ["Ga", 0.0038, 0.0088, 0.5774], ["Ga", 0.1682, 0.3386, 0.5773], ["Ga", 0.3355, 0.6714, 0.5796], ["Ga", 0.3411, 0.1696, 0.5803], ["Ga", 0.5045, 0.5055, 0.5807], ["Ga", 0.6729, 0.8393, 0.5781], ["Ga", 0.509, 0.0079, 0.5804], ["Ga", 0.6709, 0.3405, 0.5827], ["Ga", 0.8414, 0.6738, 0.5812], ["Ga", 0.835, 0.1757, 0.5789], ["N", 0.17, 0.6726, 0.5667], ["N", 0.3416, 0.0046, 0.5666], ["N", 0.1753, 0.1735, 0.5664], ["N", 0.3383, 0.5057, 0.5665], ["N", 0.5037, 0.838, 0.5671], ["N", 0.5049, 0.3395, 0.5673], ["N", 0.6728, 0.6712, 0.5671], ["N", 0.8359, 0.0085, 0.5659], ["N", 0.6685, 0.1754, 0.5665], ["N", 0.8366, 0.5056, 0.5675], ["N", 0.0045, 0.8393, 0.5664], ["N", 0.0026, 0.3401, 0.5657], ["Ga", 0.1667, 0.667, 0.5263], ["Ga", 0.3347, 0.0007, 0.5264], ["Ga", 0.1687, 0.1677, 0.526], ["Ga", 0.3348, 0.5011, 0.5262], ["Ga", 0.5001, 0.8341, 0.5264], ["Ga", 0.5012, 0.3342, 0.527], ["Ga", 0.6675, 0.6665, 0.5265], ["Ga", 0.8335, 0.0013, 0.5257], ["Ga", 0.6664, 0.1683, 0.5265], ["Ga", 0.833, 0.5001, 0.527], ["Ga", 0.0, 0.833, 0.5262], ["Ga", 0.9999, 0.3343, 0.5258], ["N", 0.0, 0.5, 0.5131], ["N", 0.1667, 0.8333, 0.5131], ["N", 0.0, 0.0, 0.5131], ["N", 0.1667, 0.3333, 0.5131], ["N", 0.3333, 0.6667, 0.5131], ["N", 0.3333, 0.1667, 0.5131], ["N", 0.5, 0.5, 0.5131], ["N", 0.6667, 0.8333, 0.5131], ["N", 0.5, 0.0, 0.5131], ["N", 0.6667, 0.3333, 0.5131], ["N", 0.8333, 0.6667, 0.5131], ["N", 0.8333, 0.1667, 0.5131], ["Ga", 0.0, 0.5, 0.4726], ["Ga", 0.1667, 0.8333, 0.4726], ["Ga", 0.0, 0.0, 0.4726], ["Ga", 0.1667, 0.3333, 0.4726], ["Ga", 0.3333, 0.6667, 0.4726], ["Ga", 0.3333, 0.1667, 0.4726], ["Ga", 0.5, 0.5, 0.4726], ["Ga", 0.6667, 0.8333, 0.4726], ["Ga", 0.5, 0.0, 0.4726], ["Ga", 0.6667, 0.3333, 0.4726], ["Ga", 0.8333, 0.6667, 0.4726], ["Ga", 0.8333, 0.1667, 0.4726], ["N", 0.1667, 0.6667, 0.4594], ["N", 0.3333, 1.0, 0.4594], ["N", 0.1667, 0.1667, 0.4594], ["N", 0.3333, 0.5, 0.4594], ["N", 0.5, 0.8333, 0.4594], ["N", 0.5, 0.3333, 0.4594], ["N", 0.6667, 0.6667, 0.4594], ["N", 0.8333, 1.0, 0.4594], ["N", 0.6667, 0.1667, 0.4594], ["N", 0.8333, 0.5, 0.4594], ["N", 0.0, 0.8333, 0.4594], ["N", 1.0, 0.3333, 0.4594], ["Ga", 0.1667, 0.6667, 0.4189], ["Ga", 0.3333, 1.0, 0.4189], ["Ga", 0.1667, 0.1667, 0.4189], ["Ga", 0.3333, 0.5, 0.4189], ["Ga", 0.5, 0.8333, 0.4189], ["Ga", 0.5, 0.3333, 0.4189], ["Ga", 0.6667, 0.6667, 0.4189], ["Ga", 0.8333, 1.0, 0.4189], ["Ga", 0.6667, 0.1667, 0.4189], ["Ga", 0.8333, 0.5, 0.4189], ["Ga", 0.0, 0.8333, 0.4189], ["Ga", 1.0, 0.3333, 0.4189], ["N", 0.0, 0.5, 0.4057], ["N", 0.1667, 0.8333, 0.4057], ["N", 0.0, 0.0, 0.4057], ["N", 0.1667, 0.3333, 0.4057], ["N", 0.3333, 0.6667, 0.4057], ["N", 0.3333, 0.1667, 0.4057], ["N", 0.5, 0.5, 0.4057], ["N", 0.6667, 0.8333, 0.4057], ["N", 0.5, 0.0, 0.4057], ["N", 0.6667, 0.3333, 0.4057], ["N", 0.8333, 0.6667, 0.4057], ["N", 0.8333, 0.1667, 0.4057], ["Ga", 0.0, 0.5, 0.3652], ["Ga", 0.1667, 0.8333, 0.3652], ["Ga", 0.0, 0.0, 0.3652], ["Ga", 0.1667, 0.3333, 0.3652], ["Ga", 0.3333, 0.6667, 0.3652], ["Ga", 0.3333, 0.1667, 0.3652], ["Ga", 0.5, 0.5, 0.3652], ["Ga", 0.6667, 0.8333, 0.3652], ["Ga", 0.5, 0.0, 0.3652], ["Ga", 0.6667, 0.3333, 0.3652], ["Ga", 0.8333, 0.6667, 0.3652], ["Ga", 0.8333, 0.1667, 0.3652], ["N", 0.1667, 0.6667, 0.352], ["N", 0.3333, 1.0, 0.352], ["N", 0.1667, 0.1667, 0.352], ["N", 0.3333, 0.5, 0.352], ["N", 0.5, 0.8333, 0.352], ["N", 0.5, 0.3333, 0.352], ["N", 0.6667, 0.6667, 0.352], ["N", 0.8333, 1.0, 0.352], ["N", 0.6667, 0.1667, 0.352], ["N", 0.8333, 0.5, 0.352], ["N", 0.0, 0.8333, 0.352], ["N", 1.0, 0.3333, 0.352], ["H", 0.3333, 1.0, 0.3309], ["H", 0.1667, 0.1667, 0.3309], ["H", 0.3333, 0.5, 0.3309], ["H", 0.5, 0.8333, 0.3309], ["H", 0.6667, 0.6667, 0.3309], ["H", 0.6667, 0.1667, 0.3309], ["H", 0.8333, 0.5, 0.3309], ["H", 0.0, 0.8333, 0.3309], ["H", 1.0, 0.3333, 0.3309], ["Ga", 0.9962, 0.4944, 0.0006], ["Ga", 0.1651, 0.8259, 0.0008], ["Ga", 0.005, 0.9933, 0.0013], ["Ga", 0.1662, 0.3314, 0.0013], ["Ga", 0.3282, 0.6617, 0.0037], ["Ga", 0.3348, 0.1628, 0.9966], ["Ga", 0.4963, 0.497, 0.0009], ["Ga", 0.6687, 0.828, 0.0], ["Ga", 0.4965, 0.9913, 0.9991], ["Ga", 0.6617, 0.3235, 0.0], ["Ga", 0.8285, 0.6575, 0.9993], ["Ga", 0.8351, 0.1604, 0.0004], ["N", 0.1591, 0.6592, 0.0149], ["N", 0.3328, 0.9964, 0.0131], ["N", 0.1696, 0.1648, 0.0126], ["N", 0.3314, 0.4956, 0.0148], ["N", 0.5021, 0.8288, 0.0131], ["N", 0.4974, 0.3295, 0.0124], ["N", 0.6657, 0.6615, 0.0133], ["N", 0.8353, 0.9942, 0.0133], ["N", 0.6656, 0.158, 0.0125], ["N", 0.8282, 0.4924, 0.013], ["N", 0.9955, 0.8223, 0.0134], ["N", 0.998, 0.3289, 0.0137], ["Ga", 0.165, 0.6659, 0.0545], ["Ga", 0.3336, 0.0003, 0.0532], ["Ga", 0.1681, 0.1666, 0.0533], ["Ga", 0.3333, 0.4991, 0.0545], ["Ga", 0.5012, 0.8339, 0.0537], ["Ga", 0.4991, 0.3322, 0.0531], ["Ga", 0.6669, 0.6662, 0.0537], ["Ga", 0.8337, 0.9993, 0.0537], ["Ga", 0.6665, 0.1654, 0.0533], ["Ga", 0.8327, 0.4993, 0.0535], ["Ga", 0.9992, 0.8313, 0.0537], ["Ga", 0.9999, 0.3331, 0.0539], ["N", 0.0, 0.5, 0.0669], ["N", 0.1667, 0.8333, 0.0669], ["N", 0.0, 0.0, 0.0669], ["N", 0.1667, 0.3333, 0.0669], ["N", 0.3333, 0.6667, 0.0669], ["N", 0.3333, 0.1667, 0.0669], ["N", 0.5, 0.5, 0.0669], ["N", 0.6667, 0.8333, 0.0669], ["N", 0.5, 0.0, 0.0669], ["N", 0.6667, 0.3333, 0.0669], ["N", 0.8333, 0.6667, 0.0669], ["N", 0.8333, 0.1667, 0.0669], ["Ga", 0.0, 0.5, 0.1074], ["Ga", 0.1667, 0.8333, 0.1074], ["Ga", 0.0, 0.0, 0.1074], ["Ga", 0.1667, 0.3333, 0.1074], ["Ga", 0.3333, 0.6667, 0.1074], ["Ga", 0.3333, 0.1667, 0.1074], ["Ga", 0.5, 0.5, 0.1074], ["Ga", 0.6667, 0.8333, 0.1074], ["Ga", 0.5, 0.0, 0.1074], ["Ga", 0.6667, 0.3333, 0.1074], ["Ga", 0.8333, 0.6667, 0.1074], ["Ga", 0.8333, 0.1667, 0.1074], ["N", 0.1667, 0.6667, 0.1206], ["N", 0.3333, 1.0, 0.1206], ["N", 0.1667, 0.1667, 0.1206], ["N", 0.3333, 0.5, 0.1206], ["N", 0.5, 0.8333, 0.1206], ["N", 0.5, 0.3333, 0.1206], ["N", 0.6667, 0.6667, 0.1206], ["N", 0.8333, 1.0, 0.1206], ["N", 0.6667, 0.1667, 0.1206], ["N", 0.8333, 0.5, 0.1206], ["N", 0.0, 0.8333, 0.1206], ["N", 1.0, 0.3333, 0.1206], ["Ga", 0.1667, 0.6667, 0.1611], ["Ga", 0.3333, 1.0, 0.1611], ["Ga", 0.1667, 0.1667, 0.1611], ["Ga", 0.3333, 0.5, 0.1611], ["Ga", 0.5, 0.8333, 0.1611], ["Ga", 0.5, 0.3333, 0.1611], ["Ga", 0.6667, 0.6667, 0.1611], ["Ga", 0.8333, 1.0, 0.1611], ["Ga", 0.6667, 0.1667, 0.1611], ["Ga", 0.8333, 0.5, 0.1611], ["Ga", 0.0, 0.8333, 0.1611], ["Ga", 1.0, 0.3333, 0.1611], ["N", 0.0, 0.5, 0.1743], ["N", 0.1667, 0.8333, 0.1743], ["N", 0.0, 0.0, 0.1743], ["N", 0.1667, 0.3333, 0.1743], ["N", 0.3333, 0.6667, 0.1743], ["N", 0.3333, 0.1667, 0.1743], ["N", 0.5, 0.5, 0.1743], ["N", 0.6667, 0.8333, 0.1743], ["N", 0.5, 0.0, 0.1743], ["N", 0.6667, 0.3333, 0.1743], ["N", 0.8333, 0.6667, 0.1743], ["N", 0.8333, 0.1667, 0.1743], ["Ga", 0.0, 0.5, 0.2147], ["Ga", 0.1667, 0.8333, 0.2147], ["Ga", 0.0, 0.0, 0.2147], ["Ga", 0.1667, 0.3333, 0.2147], ["Ga", 0.3333, 0.6667, 0.2147], ["Ga", 0.3333, 0.1667, 0.2147], ["Ga", 0.5, 0.5, 0.2147], ["Ga", 0.6667, 0.8333, 0.2147], ["Ga", 0.5, 0.0, 0.2147], ["Ga", 0.6667, 0.3333, 0.2147], ["Ga", 0.8333, 0.6667, 0.2147], ["Ga", 0.8333, 0.1667, 0.2147], ["N", 0.1667, 0.6667, 0.228], ["N", 0.3333, 1.0, 0.228], ["N", 0.1667, 0.1667, 0.228], ["N", 0.3333, 0.5, 0.228], ["N", 0.5, 0.8333, 0.228], ["N", 0.5, 0.3333, 0.228], ["N", 0.6667, 0.6667, 0.228], ["N", 0.8333, 1.0, 0.228], ["N", 0.6667, 0.1667, 0.228], ["N", 0.8333, 0.5, 0.228], ["N", 0.0, 0.8333, 0.228], ["N", 1.0, 0.3333, 0.228], ["H", 0.3333, 1.0, 0.2491], ["H", 0.1667, 0.1667, 0.2491], ["H", 0.3333, 0.5, 0.2491], ["H", 0.5, 0.8333, 0.2491], ["H", 0.6667, 0.6667, 0.2491], ["H", 0.6667, 0.1667, 0.2491], ["H", 0.8333, 0.5, 0.2491], ["H", 0.0, 0.8333, 0.2491], ["H", 1.0, 0.3333, 0.2491], ["O", 0.6876, 0.7104, 0.6712], ["Ga", 0.2177, 0.8019, 0.7063], ["O", 0.7377, 0.6154, 0.8465], ["O", 0.0102, 0.0159, 0.6152], ["Ga", 0.183, 0.9716, 0.9446], ["O", 0.5356, 0.7344, 0.8634], ["Ga", 0.1597, 0.8401, 0.8342], ["Ga", 0.5022, 0.3422, 0.6372], ["Ga", 0.8491, 0.5117, 0.6381], ["O", 0.6865, 0.8043, 0.8131], ["O", 0.2727, 0.8419, 0.6673], ["O", 0.9586, 0.4386, 0.8546], ["O", 0.3702, 0.166, 0.6182], ["O", 0.1061, 0.8871, 0.8694], ["Ga", 0.0178, 0.861, 0.6322], ["O", 0.0878, 0.6428, 0.9076], ["Ga", 0.2366, 0.5254, 0.708], ["O", 0.0176, 0.9753, 0.9633], ["O", 0.7107, 0.8278, 0.9617], ["Ga", 0.5194, 0.1374, 0.9408], ["O", 0.6555, 0.3031, 0.9617], ["O", 0.4403, 0.6273, 0.7084], ["O", 0.2407, 0.3567, 0.7104], ["O", 0.814, 0.1298, 0.8645], ["Ga", 0.6767, 0.6781, 0.6328], ["Ga", 0.8717, 0.9886, 0.9482], ["Ga", 0.5191, 0.5961, 0.7389], ["Ga", 0.6534, 0.6519, 0.9443], ["Ga", 0.354, 0.3401, 0.687], ["O", 0.5795, 0.2094, 0.7283], ["O", 0.8784, 0.0134, 0.9117], ["Ga", 0.1304, 0.0001, 0.7861], ["Ga", 0.701, 0.5686, 0.6908], ["O", 0.5247, 0.7302, 0.7619], ["Ga", 0.5024, 0.6757, 0.7991], ["Ga", 0.6429, 0.2825, 0.8907], ["N", 0.5434, 0.3925, 0.6804], ["O", 0.5426, 0.0183, 0.6188], ["O", 0.4855, 0.5288, 0.9631], ["N", 0.9532, 0.8696, 0.7636], ["Ga", 0.3236, 0.4835, 0.6335], ["O", 0.5639, 0.028, 0.7699], ["O", 0.3689, 0.886, 0.7295], ["Ga", 0.9333, 0.4741, 0.6963], ["O", 0.8763, 0.1529, 0.9626], ["O", 0.7969, 0.4411, 0.9078], ["Ga", 0.8085, 0.2717, 0.8444], ["O", 0.1599, 0.0653, 0.9137], ["O", 0.1795, 0.864, 0.6172], ["O", 0.4875, 0.2392, 0.9114], ["Ga", 0.5604, 0.4346, 0.7838], ["Ga", 0.5871, 0.7814, 0.6906], ["Ga", 0.5258, 0.8854, 0.7429], ["Ga", 0.1232, 0.1561, 0.6412], ["O", 0.4869, 0.9727, 0.9606], ["O", 0.1248, 0.6084, 0.6983], ["Ga", 0.9712, 0.4797, 0.8911], ["O", 0.3016, 0.3826, 0.915], ["O", 0.3034, 0.1617, 0.7056], ["Ga", 0.8609, 0.6801, 0.7491], ["O", 0.8533, 0.2924, 0.7637], ["Ga", 0.9295, 0.0924, 0.8404], ["N", 0.674, 0.3541, 0.6232], ["Ga", 0.3278, 0.2357, 0.9247], ["O", 0.8734, 0.9206, 0.8599], ["O", 0.0202, 0.2218, 0.6596], ["O", 0.9552, 0.0321, 0.7043], ["O", 0.6156, 0.6182, 0.9086], ["O", 0.8309, 0.1997, 0.6163], ["O", 0.364, 0.6946, 0.8124], ["Ga", 0.1117, 0.0021, 0.6964], ["O", 0.1709, 0.3663, 0.9632], ["O", 0.2434, 0.9796, 0.8097], ["O", 0.291, 0.5175, 0.8715], ["N", 0.8525, 0.686, 0.6222], ["O", 0.4914, 0.1281, 0.6628], ["O", 0.7865, 0.6103, 0.9605], ["Ga", 0.4966, 0.2096, 0.696], ["O", 0.9283, 0.3018, 0.7106], ["N", 0.5063, 0.5124, 0.6211], ["O", 0.5002, 0.7984, 0.66], ["O", 0.8362, 0.1719, 0.8155], ["Ga", 0.8244, 0.1425, 0.9016], ["O", 0.3036, 0.3083, 0.6506], ["O", 0.2955, 0.6522, 0.9669], ["Ga", 0.8387, 0.8954, 0.7911], ["N", 0.1374, 0.0034, 0.6584], ["Ga", 0.8872, 0.1485, 0.6874], ["O", 0.7022, 0.6438, 0.7262], ["Ga", 0.4594, 0.1156, 0.761], ["O", 0.9539, 0.4548, 0.9625], ["Ga", 0.3074, 0.7112, 0.6525], ["Ga", 0.7075, 0.7617, 0.8508], ["Ga", 0.9888, 0.3383, 0.6352], ["Ga", 0.7536, 0.1227, 0.7817], ["O", 0.153, 0.3439, 0.6157], ["Ga", 0.0356, 0.0029, 0.8831], ["Ga", 0.191, 0.8064, 0.89], ["O", 0.4844, 0.5056, 0.8054], ["Ga", 0.3274, 0.5227, 0.9459], ["Ga", 0.803, 0.4617, 0.9452], ["O", 0.1748, 0.5038, 0.7441], ["O", 0.2566, 0.5323, 0.6651], ["Ga", 0.1573, 0.3456, 0.887], ["O", 0.2642, 0.7825, 0.857], ["N", 0.9977, 0.3284, 0.9079], ["O", 0.8515, 0.5136, 0.731], ["O", 0.76, 0.5759, 0.782], ["Ga", 0.0042, 0.3304, 0.9466], ["O", 0.0204, 0.7048, 0.8133], ["O", 0.3892, 0.6757, 0.9214], ["Ga", 0.3102, 0.0063, 0.6446], ["O", 0.6891, 0.8402, 0.6169], ["Ga", 0.8408, 0.6224, 0.8184], ["O", 0.0852, 0.8482, 0.7146], ["O", 0.6561, 0.9179, 0.7157], ["O", 0.3258, 0.6502, 0.6174], ["O", 0.0011, 0.5051, 0.6188], ["O", 0.9954, 0.0268, 0.8102], ["O", 0.4525, 0.4142, 0.7501], ["Ga", 0.6808, 0.1993, 0.6413], ["Ga", 0.9445, 0.0226, 0.743], ["N", 0.3431, 0.1439, 0.9577], ["O", 0.308, 0.9147, 0.9181], ["Ga", 0.3308, 0.8006, 0.9434], ["Ga", 0.4629, 0.616, 0.8936], ["O", 0.7245, 0.0771, 0.6645], ["O", 0.652, 0.2734, 0.8542], ["O", 0.1702, 0.8181, 0.963], ["O", 0.869, 0.3651, 0.6613], ["Ga", 0.0284, 0.3298, 0.7465], ["Ga", 0.345, 0.6748, 0.8485], ["Ga", 0.629, 0.9376, 0.6381], ["N", 0.0832, 0.1968, 0.7562], ["Ga", 0.7355, 0.348, 0.7493], ["O", 0.8591, 0.5765, 0.6761], ["O", 0.6663, 0.1505, 0.9134], ["O", 0.7906, 0.9936, 0.7657], ["Ga", 0.2653, 0.2616, 0.7435], ["O", 0.2938, 0.1207, 0.7625], ["O", 0.5983, 0.2927, 0.7781], ["O", 0.0921, 0.1813, 0.8658]]}, "structure_after_r2scan": {"lattice_angstrom": [[9.567, 5.524, 0.0], [-9.567, 5.524, 0.0], [0.0, 0.0, 48.376]], "sites_fractional": [["Ga", 0.0029, 0.5063, 0.5804], ["Ga", 0.1724, 0.8408, 0.5795], ["Ga", 0.0022, 0.0079, 0.5774], ["Ga", 0.1663, 0.3378, 0.5773], ["Ga", 0.3337, 0.6705, 0.5798], ["Ga", 0.3392, 0.1689, 0.5803], ["Ga", 0.5022, 0.5044, 0.581], ["Ga", 0.6712, 0.8387, 0.5788], ["Ga", 0.5078, 0.0066, 0.5803], ["Ga", 0.6691, 0.3397, 0.5829], ["Ga", 0.8391, 0.6726, 0.5815], ["Ga", 0.8341, 0.1758, 0.5791], ["N", 0.1685, 0.6721, 0.5668], ["N", 0.3402, 0.0038, 0.5667], ["N", 0.1735, 0.1729, 0.5663], ["N", 0.3367, 0.505, 0.5665], ["N", 0.5025, 0.8369, 0.5671], ["N", 0.5035, 0.3389, 0.5674], ["N", 0.671, 0.6708, 0.5673], ["N", 0.8341, 0.0077, 0.5661], ["N", 0.6675, 0.1749, 0.5665], ["N", 0.8351, 0.5049, 0.5676], ["N", 0.0029, 0.8383, 0.5666], ["N", 0.0013, 0.3403, 0.5656], ["Ga", 0.1665, 0.667, 0.5265], ["Ga", 0.3346, 0.0006, 0.5264], ["Ga", 0.1685, 0.1677, 0.526], ["Ga", 0.3346, 0.501, 0.5263], ["Ga", 0.5001, 0.834, 0.5265], ["Ga", 0.5011, 0.3342, 0.5271], ["Ga", 0.6674, 0.6666, 0.5267], ["Ga", 0.833, 0.0012, 0.526], ["Ga", 0.6663, 0.1683, 0.5266], ["Ga", 0.8329, 0.5001, 0.5271], ["Ga", 0.9999, 0.8328, 0.5264], ["Ga", 0.9997, 0.3344, 0.5259], ["N", 0.0, 0.5, 0.5131], ["N", 0.1667, 0.8333, 0.5131], ["N", 0.0, 0.0, 0.5131], ["N", 0.1667, 0.3333, 0.5131], ["N", 0.3333, 0.6667, 0.5131], ["N", 0.3333, 0.1667, 0.5131], ["N", 0.5, 0.5, 0.5131], ["N", 0.6667, 0.8333, 0.5131], ["N", 0.5, 0.0, 0.5131], ["N", 0.6667, 0.3333, 0.5131], ["N", 0.8333, 0.6667, 0.5131], ["N", 0.8333, 0.1667, 0.5131], ["Ga", 0.0, 0.5, 0.4726], ["Ga", 0.1667, 0.8333, 0.4726], ["Ga", 0.0, 0.0, 0.4726], ["Ga", 0.1667, 0.3333, 0.4726], ["Ga", 0.3333, 0.6667, 0.4726], ["Ga", 0.3333, 0.1667, 0.4726], ["Ga", 0.5, 0.5, 0.4726], ["Ga", 0.6667, 0.8333, 0.4726], ["Ga", 0.5, 0.0, 0.4726], ["Ga", 0.6667, 0.3333, 0.4726], ["Ga", 0.8333, 0.6667, 0.4726], ["Ga", 0.8333, 0.1667, 0.4726], ["N", 0.1667, 0.6667, 0.4594], ["N", 0.3333, 1.0, 0.4594], ["N", 0.1667, 0.1667, 0.4594], ["N", 0.3333, 0.5, 0.4594], ["N", 0.5, 0.8333, 0.4594], ["N", 0.5, 0.3333, 0.4594], ["N", 0.6667, 0.6667, 0.4594], ["N", 0.8333, 1.0, 0.4594], ["N", 0.6667, 0.1667, 0.4594], ["N", 0.8333, 0.5, 0.4594], ["N", 0.0, 0.8333, 0.4594], ["N", 1.0, 0.3333, 0.4594], ["Ga", 0.1667, 0.6667, 0.4189], ["Ga", 0.3333, 1.0, 0.4189], ["Ga", 0.1667, 0.1667, 0.4189], ["Ga", 0.3333, 0.5, 0.4189], ["Ga", 0.5, 0.8333, 0.4189], ["Ga", 0.5, 0.3333, 0.4189], ["Ga", 0.6667, 0.6667, 0.4189], ["Ga", 0.8333, 1.0, 0.4189], ["Ga", 0.6667, 0.1667, 0.4189], ["Ga", 0.8333, 0.5, 0.4189], ["Ga", 0.0, 0.8333, 0.4189], ["Ga", 1.0, 0.3333, 0.4189], ["N", 0.0, 0.5, 0.4057], ["N", 0.1667, 0.8333, 0.4057], ["N", 0.0, 0.0, 0.4057], ["N", 0.1667, 0.3333, 0.4057], ["N", 0.3333, 0.6667, 0.4057], ["N", 0.3333, 0.1667, 0.4057], ["N", 0.5, 0.5, 0.4057], ["N", 0.6667, 0.8333, 0.4057], ["N", 0.5, 0.0, 0.4057], ["N", 0.6667, 0.3333, 0.4057], ["N", 0.8333, 0.6667, 0.4057], ["N", 0.8333, 0.1667, 0.4057], ["Ga", 0.0, 0.5, 0.3652], ["Ga", 0.1667, 0.8333, 0.3652], ["Ga", 0.0, 0.0, 0.3652], ["Ga", 0.1667, 0.3333, 0.3652], ["Ga", 0.3333, 0.6667, 0.3652], ["Ga", 0.3333, 0.1667, 0.3652], ["Ga", 0.5, 0.5, 0.3652], ["Ga", 0.6667, 0.8333, 0.3652], ["Ga", 0.5, 0.0, 0.3652], ["Ga", 0.6667, 0.3333, 0.3652], ["Ga", 0.8333, 0.6667, 0.3652], ["Ga", 0.8333, 0.1667, 0.3652], ["N", 0.1667, 0.6667, 0.352], ["N", 0.3333, 1.0, 0.352], ["N", 0.1667, 0.1667, 0.352], ["N", 0.3333, 0.5, 0.352], ["N", 0.5, 0.8333, 0.352], ["N", 0.5, 0.3333, 0.352], ["N", 0.6667, 0.6667, 0.352], ["N", 0.8333, 1.0, 0.352], ["N", 0.6667, 0.1667, 0.352], ["N", 0.8333, 0.5, 0.352], ["N", 0.0, 0.8333, 0.352], ["N", 1.0, 0.3333, 0.352], ["H", 0.3333, 1.0, 0.3309], ["H", 0.1667, 0.1667, 0.3309], ["H", 0.3333, 0.5, 0.3309], ["H", 0.5, 0.8333, 0.3309], ["H", 0.6667, 0.6667, 0.3309], ["H", 0.6667, 0.1667, 0.3309], ["H", 0.8333, 0.5, 0.3309], ["H", 0.0, 0.8333, 0.3309], ["H", 1.0, 0.3333, 0.3309], ["Ga", 0.995, 0.4947, 0.0004], ["Ga", 0.1638, 0.8261, 0.0008], ["Ga", 0.0037, 0.9933, 0.0011], ["Ga", 0.1647, 0.3317, 0.0013], ["Ga", 0.3273, 0.6622, 0.0038], ["Ga", 0.3333, 0.1626, 0.9963], ["Ga", 0.4947, 0.4972, 0.0007], ["Ga", 0.6674, 0.8282, 0.0], ["Ga", 0.4947, 0.9913, 0.9986], ["Ga", 0.6606, 0.3241, 0.9997], ["Ga", 0.827, 0.6579, 0.999], ["Ga", 0.8335, 0.1603, 0.0005], ["N", 0.158, 0.6595, 0.0149], ["N", 0.3318, 0.9968, 0.013], ["N", 0.1684, 0.165, 0.0124], ["N", 0.3303, 0.4958, 0.0148], ["N", 0.5013, 0.8297, 0.0131], ["N", 0.4964, 0.3298, 0.0122], ["N", 0.6644, 0.6616, 0.0132], ["N", 0.8343, 0.9943, 0.0133], ["N", 0.6641, 0.1583, 0.0123], ["N", 0.8272, 0.4931, 0.0129], ["N", 0.9943, 0.8225, 0.0134], ["N", 0.9966, 0.3293, 0.0138], ["Ga", 0.1647, 0.666, 0.0545], ["Ga", 0.3335, 0.0004, 0.053], ["Ga", 0.168, 0.1667, 0.0531], ["Ga", 0.3332, 0.4991, 0.0545], ["Ga", 0.5012, 0.8342, 0.0536], ["Ga", 0.4988, 0.3322, 0.0529], ["Ga", 0.6668, 0.6661, 0.0536], ["Ga", 0.8336, 0.9993, 0.0537], ["Ga", 0.666, 0.1653, 0.0531], ["Ga", 0.8325, 0.4995, 0.0533], ["Ga", 0.999, 0.8312, 0.0536], ["Ga", 0.9997, 0.3332, 0.0539], ["N", 0.0, 0.5, 0.0669], ["N", 0.1667, 0.8333, 0.0669], ["N", 0.0, 0.0, 0.0669], ["N", 0.1667, 0.3333, 0.0669], ["N", 0.3333, 0.6667, 0.0669], ["N", 0.3333, 0.1667, 0.0669], ["N", 0.5, 0.5, 0.0669], ["N", 0.6667, 0.8333, 0.0669], ["N", 0.5, 0.0, 0.0669], ["N", 0.6667, 0.3333, 0.0669], ["N", 0.8333, 0.6667, 0.0669], ["N", 0.8333, 0.1667, 0.0669], ["Ga", 0.0, 0.5, 0.1074], ["Ga", 0.1667, 0.8333, 0.1074], ["Ga", 0.0, 0.0, 0.1074], ["Ga", 0.1667, 0.3333, 0.1074], ["Ga", 0.3333, 0.6667, 0.1074], ["Ga", 0.3333, 0.1667, 0.1074], ["Ga", 0.5, 0.5, 0.1074], ["Ga", 0.6667, 0.8333, 0.1074], ["Ga", 0.5, 0.0, 0.1074], ["Ga", 0.6667, 0.3333, 0.1074], ["Ga", 0.8333, 0.6667, 0.1074], ["Ga", 0.8333, 0.1667, 0.1074], ["N", 0.1667, 0.6667, 0.1206], ["N", 0.3333, 1.0, 0.1206], ["N", 0.1667, 0.1667, 0.1206], ["N", 0.3333, 0.5, 0.1206], ["N", 0.5, 0.8333, 0.1206], ["N", 0.5, 0.3333, 0.1206], ["N", 0.6667, 0.6667, 0.1206], ["N", 0.8333, 1.0, 0.1206], ["N", 0.6667, 0.1667, 0.1206], ["N", 0.8333, 0.5, 0.1206], ["N", 0.0, 0.8333, 0.1206], ["N", 1.0, 0.3333, 0.1206], ["Ga", 0.1667, 0.6667, 0.1611], ["Ga", 0.3333, 1.0, 0.1611], ["Ga", 0.1667, 0.1667, 0.1611], ["Ga", 0.3333, 0.5, 0.1611], ["Ga", 0.5, 0.8333, 0.1611], ["Ga", 0.5, 0.3333, 0.1611], ["Ga", 0.6667, 0.6667, 0.1611], ["Ga", 0.8333, 1.0, 0.1611], ["Ga", 0.6667, 0.1667, 0.1611], ["Ga", 0.8333, 0.5, 0.1611], ["Ga", 0.0, 0.8333, 0.1611], ["Ga", 1.0, 0.3333, 0.1611], ["N", 0.0, 0.5, 0.1743], ["N", 0.1667, 0.8333, 0.1743], ["N", 0.0, 0.0, 0.1743], ["N", 0.1667, 0.3333, 0.1743], ["N", 0.3333, 0.6667, 0.1743], ["N", 0.3333, 0.1667, 0.1743], ["N", 0.5, 0.5, 0.1743], ["N", 0.6667, 0.8333, 0.1743], ["N", 0.5, 0.0, 0.1743], ["N", 0.6667, 0.3333, 0.1743], ["N", 0.8333, 0.6667, 0.1743], ["N", 0.8333, 0.1667, 0.1743], ["Ga", 0.0, 0.5, 0.2147], ["Ga", 0.1667, 0.8333, 0.2147], ["Ga", 0.0, 0.0, 0.2147], ["Ga", 0.1667, 0.3333, 0.2147], ["Ga", 0.3333, 0.6667, 0.2147], ["Ga", 0.3333, 0.1667, 0.2147], ["Ga", 0.5, 0.5, 0.2147], ["Ga", 0.6667, 0.8333, 0.2147], ["Ga", 0.5, 0.0, 0.2147], ["Ga", 0.6667, 0.3333, 0.2147], ["Ga", 0.8333, 0.6667, 0.2147], ["Ga", 0.8333, 0.1667, 0.2147], ["N", 0.1667, 0.6667, 0.228], ["N", 0.3333, 1.0, 0.228], ["N", 0.1667, 0.1667, 0.228], ["N", 0.3333, 0.5, 0.228], ["N", 0.5, 0.8333, 0.228], ["N", 0.5, 0.3333, 0.228], ["N", 0.6667, 0.6667, 0.228], ["N", 0.8333, 1.0, 0.228], ["N", 0.6667, 0.1667, 0.228], ["N", 0.8333, 0.5, 0.228], ["N", 0.0, 0.8333, 0.228], ["N", 1.0, 0.3333, 0.228], ["H", 0.3333, 1.0, 0.2491], ["H", 0.1667, 0.1667, 0.2491], ["H", 0.3333, 0.5, 0.2491], ["H", 0.5, 0.8333, 0.2491], ["H", 0.6667, 0.6667, 0.2491], ["H", 0.6667, 0.1667, 0.2491], ["H", 0.8333, 0.5, 0.2491], ["H", 0.0, 0.8333, 0.2491], ["H", 1.0, 0.3333, 0.2491], ["O", 0.6755, 0.7007, 0.6718], ["Ga", 0.2095, 0.8, 0.7075], ["O", 0.7022, 0.5983, 0.8495], ["O", 0.0064, 0.0134, 0.615], ["Ga", 0.1813, 0.9715, 0.9441], ["O", 0.5184, 0.7346, 0.8635], ["Ga", 0.1255, 0.8212, 0.8352], ["Ga", 0.496, 0.3376, 0.6375], ["Ga", 0.8443, 0.5088, 0.6388], ["O", 0.668, 0.7807, 0.8133], ["O", 0.2653, 0.8379, 0.6685], ["O", 0.9607, 0.429, 0.8555], ["O", 0.3627, 0.164, 0.6181], ["O", 0.0864, 0.8778, 0.8708], ["Ga", 0.012, 0.8586, 0.6323], ["O", 0.0788, 0.6384, 0.9085], ["Ga", 0.2177, 0.5107, 0.7089], ["O", 0.0141, 0.9742, 0.9632], ["O", 0.7073, 0.8282, 0.9617], ["Ga", 0.5161, 0.1397, 0.9404], ["O", 0.6527, 0.3044, 0.9614], ["O", 0.4216, 0.6112, 0.7083], ["O", 0.2211, 0.3425, 0.7093], ["O", 0.803, 0.1232, 0.8647], ["Ga", 0.6713, 0.6737, 0.6335], ["Ga", 0.8689, 0.9883, 0.9483], ["Ga", 0.4975, 0.5763, 0.739], ["Ga", 0.6488, 0.6525, 0.944], ["Ga", 0.346, 0.3377, 0.6874], ["O", 0.5658, 0.1867, 0.7265], ["O", 0.8727, 0.0103, 0.9117], ["Ga", 0.1103, 0.9826, 0.7851], ["Ga", 0.6905, 0.5598, 0.6916], ["O", 0.5042, 0.7084, 0.7626], ["Ga", 0.4822, 0.65, 0.7999], ["Ga", 0.6375, 0.2828, 0.89], ["N", 0.5339, 0.3859, 0.6804], ["O", 0.5436, 0.0171, 0.6185], ["O", 0.4817, 0.5301, 0.9629], ["N", 0.9295, 0.8483, 0.7637], ["Ga", 0.3188, 0.4812, 0.6338], ["O", 0.5489, 0.0102, 0.7713], ["O", 0.3589, 0.888, 0.733], ["Ga", 0.9234, 0.4684, 0.6973], ["O", 0.873, 0.1516, 0.9628], ["O", 0.7918, 0.4406, 0.9074], ["Ga", 0.8054, 0.268, 0.8444], ["O", 0.1536, 0.0651, 0.9137], ["O", 0.1751, 0.8618, 0.6175], ["O", 0.4821, 0.2397, 0.9106], ["Ga", 0.5313, 0.4039, 0.7827], ["Ga", 0.5711, 0.7665, 0.6912], ["Ga", 0.5151, 0.8694, 0.7452], ["Ga", 0.1185, 0.1541, 0.6412], ["O", 0.4821, 0.973, 0.9602], ["O", 0.1156, 0.6051, 0.7004], ["Ga", 0.9667, 0.4757, 0.8915], ["O", 0.295, 0.3814, 0.9148], ["O", 0.2936, 0.1566, 0.7056], ["Ga", 0.8331, 0.656, 0.7513], ["O", 0.8353, 0.2721, 0.7629], ["Ga", 0.9177, 0.0834, 0.8402], ["N", 0.6696, 0.3517, 0.6234], ["Ga", 0.3221, 0.2345, 0.9241], ["O", 0.8581, 0.9126, 0.8601], ["O", 0.0128, 0.2163, 0.6593], ["O", 0.9381, 0.0191, 0.7034], ["O", 0.608, 0.6256, 0.9083], ["O", 0.8324, 0.2063, 0.6163], ["O", 0.3458, 0.675, 0.8123], ["Ga", 0.1002, 0.9974, 0.6961], ["O", 0.1669, 0.3668, 0.9633], ["O", 0.2134, 0.9534, 0.8097], ["O", 0.2784, 0.5116, 0.8715], ["N", 0.847, 0.6829, 0.6225], ["O", 0.481, 0.1233, 0.6619], ["O", 0.7825, 0.6106, 0.9602], ["Ga", 0.4864, 0.2029, 0.6953], ["O", 0.9204, 0.2957, 0.7103], ["N", 0.5016, 0.5091, 0.6213], ["O", 0.4879, 0.7901, 0.6607], ["O", 0.8272, 0.1644, 0.8155], ["Ga", 0.8175, 0.1404, 0.9017], ["O", 0.2971, 0.3061, 0.6509], ["O", 0.2947, 0.6538, 0.9672], ["Ga", 0.8204, 0.8793, 0.7916], ["N", 0.1308, 0.0008, 0.6584], ["Ga", 0.8808, 0.1442, 0.687], ["O", 0.6818, 0.6271, 0.7271], ["Ga", 0.4325, 0.0777, 0.7569], ["O", 0.95, 0.454, 0.9624], ["Ga", 0.295, 0.7052, 0.6527], ["Ga", 0.6894, 0.7557, 0.8522], ["Ga", 0.9901, 0.3422, 0.636], ["Ga", 0.7378, 0.1073, 0.7823], ["O", 0.1497, 0.343, 0.6156], ["Ga", 0.0201, 0.9975, 0.8842], ["Ga", 0.1784, 0.8014, 0.8904], ["O", 0.4585, 0.4769, 0.8049], ["Ga", 0.3222, 0.5226, 0.9458], ["Ga", 0.8007, 0.4626, 0.9448], ["O", 0.1588, 0.4862, 0.7452], ["O", 0.2371, 0.5237, 0.6643], ["Ga", 0.1472, 0.3401, 0.8866], ["O", 0.2404, 0.7699, 0.8567], ["N", 0.9904, 0.3235, 0.9084], ["O", 0.8302, 0.4952, 0.7318], ["O", 0.7293, 0.5517, 0.7832], ["Ga", 0.9996, 0.3287, 0.9467], ["O", 0.9782, 0.6824, 0.8168], ["O", 0.3758, 0.6729, 0.921], ["Ga", 0.3018, 0.0027, 0.6451], ["O", 0.6815, 0.8353, 0.6177], ["Ga", 0.7971, 0.6006, 0.8201], ["O", 0.0795, 0.8488, 0.7149], ["O", 0.6363, 0.9012, 0.7166], ["O", 0.3226, 0.6496, 0.6175], ["O", 0.9984, 0.5069, 0.619], ["O", 0.9775, 0.0131, 0.81], ["O", 0.4299, 0.393, 0.7489], ["Ga", 0.6795, 0.1965, 0.6403], ["Ga", 0.9213, 0.0003, 0.7424], ["N", 0.3403, 0.1443, 0.9573], ["O", 0.2987, 0.9124, 0.9178], ["Ga", 0.3252, 0.7995, 0.9431], ["Ga", 0.4498, 0.6134, 0.8933], ["O", 0.7174, 0.0736, 0.6643], ["O", 0.6526, 0.2799, 0.8534], ["O", 0.167, 0.8181, 0.9631], ["O", 0.8671, 0.3652, 0.6616], ["Ga", 0.0126, 0.3116, 0.747], ["Ga", 0.3264, 0.6677, 0.8483], ["Ga", 0.6179, 0.9295, 0.6393], ["N", 0.0644, 0.1744, 0.7549], ["Ga", 0.7137, 0.324, 0.7488], ["O", 0.8498, 0.5708, 0.6771], ["O", 0.6595, 0.15, 0.913], ["O", 0.7715, 0.9761, 0.7661], ["Ga", 0.2456, 0.2367, 0.7419], ["O", 0.2733, 0.0959, 0.7614], ["O", 0.5717, 0.2659, 0.7759], ["O", 0.0793, 0.1741, 0.8659]]}, "definitions": "The barrier for holes is the channel's valence edge less the insulator's, and that for electrons is the insulator's conduction edge less the channel's. By our own rule, the glass's valence edge passes over one filled level for every 20 anions, which in oxides usually puts it 0.2 to 0.7 eV under the highest, and with nitrogen can put it further. Its conduction edge passes over up to as many empty levels that are spread over fewer than ten atoms.", "run_times": ["r²SCAN and HSE06 on the channel's crystal (4 atoms): 11 s on 16 vCPUs (Intel Xeon).", "melt, quench and vibrations of the glass with PET-MAD, 6 runs (124 atoms): 2,705 to 3,780 s each on 4 vCPUs (AMD EPYC).", "r²SCAN relaxation of the glass in the DFT code, 6 runs (124 atoms): 162 to 2,187 s each on 16 vCPUs (AMD EPYC, Intel Xeon).", "levels of the glass in the DFT code, once with HSE06 and twice with dielectric-dependent PBE0, 6 runs (124 atoms): 413 to 1,172 s each on 16 vCPUs (AMD EPYC, Intel Xeon).", "melt and quench of the insulator on the channel with PET-MAD, 10 runs (310 atoms): 1,647 to 2,673 s each on 16 vCPUs (AMD EPYC).", "r²SCAN relaxation of the stack in the DFT code, 10 runs (400 atoms): 350 to 1,245 s each on 16 vCPUs (AMD EPYC, Intel Xeon)."]}